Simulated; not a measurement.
{"formula": "LaSc3(BO3)4", "space_group": "C2/c", "property": "band gap", "method": {"name": "HSE06, without phonons or spin–orbit coupling, but for the values that name the coupling", "program": "dft"}, "notes": ["HSE06's band edges were sought on its k-mesh, at points where the ground state's bands lie at or near their edges, and where its own levels pointed to a narrower gap. So a place that symmetry doesn't fix is usually taken from those bands, and is only rough.", "Coordinates of k are in the reciprocal axes of the conventional cell."], "values": {"band_gap_eV": 6.44, "gap_type": "indirect", "valence_top_at": "Γ", "conduction_bottom_at": "near k = (0.67, 0, −0.33)", "least_direct_gap_eV": 6.52, "least_direct_gap_at": "Γ", "band_gap_with_spin_orbit_eV": 6.42}, "structure": {"cell": {"a": 7.732, "b": 9.886, "c": 12.071, "beta": 105.33}, "sites": [["La", "4e", 0, 0.0372, 0.25], ["Sc", "4e", 0, 0.575, 0.25], ["Sc", "8f", 0.0487, 0.2509, 0.5258], ["B", "8f", 0.2014, 0.3056, 0.2258], ["B", "8f", 0.246, 0.025, 0.0002], ["O", "8f", 0.0684, 0.24, 0.1468], ["O", "8f", 0.0994, 0.0922, 0.9334], ["O", "8f", 0.11, 0.4062, 0.9313], ["O", "8f", 0.1634, 0.2716, 0.7061], ["O", "8f", 0.2025, 0.4428, 0.2417], ["O", "8f", 0.245, 0.1145, 0.4934]], "relaxed_in": "r²SCAN", "starting_structure": "a measured one from the Crystallography Open Database"}, "ground_state": {"method": "r²SCAN", "program": "dft", "energy_above_hull_meV_per_atom": 0, "band_gap_eV": 4.99, "magnetic_order": "none"}, "notes_on_the_results": {"notes": ["The gap with spin–orbit coupling is HSE06's, less the 0.02 eV that the coupling takes from the gap in r²SCAN on this structure."], "on_the_method": {"known_error": "In our tests on 19 crystals other than halides to which it gave over 6 eV, HSE06 missed the measured gap, mostly an edge of absorption, by 0.65 eV on average, and was usually too narrow."}}, "run_times": {"this_property": ["HSE06 single point with band energies (40 atoms, 12 k-points, bands at 5 k-points): 44 s on 16 vCPUs (AMD EPYC).", "r²SCAN+SOC single point with band energies (40 atoms, 24 k-points, with a search for the band edges over many further k-points): 40 s on 16 vCPUs (AMD EPYC).", "Together these used 22 vCPU-minutes.", "Of these, the runs added for a study of the band edges with spin–orbit coupling (methods run: r²SCAN+SOC) used 11 vCPU-minutes.", "A calculation may also rest on runs that weren't added for it."]}}